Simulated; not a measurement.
{"title": "The residual resistivity of Al3Zr (D023) with Al on sites of Zr, 12.0 for each 100 of all its sites, which is 48% of its Zr sites", "composition, at.%": {"Zr": 13.0, "Al": 87.0}, "the perfect crystal": "Al3Zr (D023), I4/mmm (139)", "series": ["The residual resistivity of Al3Zr (D023) with Al on sites of Zr", "The residual resistivity of Al3Zr (D023) with defects, about 12 for each 100 of all the crystal's sites", "The residual resistivity of aluminides with Al on sites of the other element, about 12 for each 100 of all the crystal's sites"], "method": "The Kubo–Greenwood formula, summed by our own script on the levels and velocities of plane-wave PAW DFT in VASP 6.6.1, in r²SCAN, PBEsol and LDA, all on structures that PBEsol relaxed at 400 eV on 2×2×2 k-points. Each method has one self-consistent run on each cell, on 8 other inequivalent k-points, at 400 eV, with a Gaussian smearing of 0.1 eV and the PBE PAW datasets Al and Zr_sv. The runs have no spin, and no moments were tried. A periodic cell conducts perfectly by itself, so each one's conductivity, as a mean over directions, was summed with an added scattering rate η of 0.1 to 0.5 eV (a Lorentzian's half width), and fitted to 1/(ρ + aη) + cη. The result is the cells' mean ρ, and the extrapolation is our own. The atoms are at rest, so it leaves out phonons, as well as grain boundaries, surfaces, spin–orbit coupling and localisation beyond the cell.", "structures found by": "Three supercells of different shapes each had 52 Zr and 156 Al sites. In each, 25 random Zr atoms were replaced by Al. Each cell was shaken and relaxed on the learned potential PET-MAD, and PBEsol then relaxed its atoms and its cell. The disorder is frozen in, and wasn't annealed. We didn't calculate whether the crystal would hold so much, or would hold it in this form, so a real film may instead have other defects, clusters or a second phase.", "our tests": "We compared about 680 of our results with about 3 defects for each 100 sites, in PBEsol, with the dilute limit by another method and program, which they needn't match exactly. In hosts with ample carriers, about 530 defects with no spin gave a median of 0.99 times that limit, with four fifths between 0.78 and 1.22 times, and all between 0.3 and 2.5. Another 70 weak scatterers, whose limit is under 5 µΩ·cm, gave 0.8 to 2.3 times, and 34 that were run with spin 0.2 to 1.9. In semimetals and other hosts with few carriers, 46 gave 0.1 to 3.3 times. That leaves out the cases that we call unresolved and ten whose guests lay in another place, and no larger amount was compared. The functionals share these errors, so their spread is no bound on them.", "lab check": "This method narrowly passed its lab check on crystals. r²SCAN (or PBEsol, for three with moments) was off by a factor of 1.32 on average, where our limit for passing is 1.35, against the measured residual resistivities of 21 crystals with 2 to 26% of vacancies or solutes. It gave 0.6 to 1.3 times the measured value, but 3.5 times for one nitride whose perfect crystal is unstable. It put in the right order all ten pairs that differ only in amount, and whose measured values differ by over 20%. None had interstitials or exchanged atoms, and none was of NiAl, TiN, Ru, Mo, Rh or Ir.", "results": {"r²SCAN": {"the residual resistivity, in µΩ·cm": 76.3, "the same from each cell alone, µΩ·cm": [79.1, 72.5, 77.3], "the same from η of 0.2 to 0.6 eV, µΩ·cm": 77.1, "the same for the perfect crystal, which should give zero, µΩ·cm": 1.9, "states at the Fermi level, per eV and atom": 0.38, "the perfect crystal's states there": 0.24}, "PBEsol": {"the residual resistivity, in µΩ·cm": 75.9, "the same from each cell alone, µΩ·cm": [77.8, 73.1, 76.9], "the same from η of 0.2 to 0.6 eV, µΩ·cm": 76.7, "the same for the perfect crystal, which should give zero, µΩ·cm": 2.5, "states at the Fermi level, per eV and atom": 0.41, "the perfect crystal's states there": 0.26}, "LDA": {"the residual resistivity, in µΩ·cm": 76.4, "the same from each cell alone, µΩ·cm": [78.0, 73.8, 77.2], "the same from η of 0.2 to 0.6 eV, µΩ·cm": 77.2, "the same for the perfect crystal, which should give zero, µΩ·cm": 2.5, "states at the Fermi level, per eV and atom": 0.41, "the perfect crystal's states there": 0.26}}, "the methods' range, as % of their mean": 1, "the resistivity over the number of defects for each 100 of all the sites, µΩ·cm": {"r²SCAN": 6.3, "PBEsol": 6.3, "LDA": 6.4}, "each element's rough share of the states at the Fermi level within the atoms' spheres, in r²SCAN, %": {"Zr": 50, "Al": 50}, "the relaxed cells, in PBEsol": {"density, g/cm³": 3.48, "the perfect crystal's density, g/cm³": 4.19, "swelling over the perfect crystal with as many sites, % by volume (unsure by 0.5 points or more)": -1.2, "the largest principal strain of any cell against the perfect crystal, at equal volumes, % (unsure by up to 2 points)": 2.9, "rms move of the atoms from their sites, Å": 0.09, "shortest and typical distance from an atom of the first element to the nearest of the second, Å": {"Zr–Zr": [3.87, 3.94], "Zr–Al": [2.75, 2.81], "Al–Al": [2.74, 2.8]}}, "the first cell": {"vectors, Å": [[-8.046, -12.085, -0.014], [12.062, -8.052, 0.05], [0.057, -0.019, 16.639]], "atoms, Å": [["Al", 2.15, -16.13, 16.61], ["Al", 0.05, -14.13, 16.61], ["Al", 2.01, -16.11, 4.2], ["Al", 0.02, -14.13, 4.2], ["Al", -0.04, -16.16, 6.3], ["Al", 0.03, -16.1, 10.42], ["Al", 4.06, -18.13, 8.35], ["Al", 2.02, -16.04, 8.39], ["Al", 4.08, -18.14, 12.45], ["Al", 2.06, -16.12, 12.48], ["Al", 2.1, -18.14, 14.59], ["Al", 2.02, -18.11, 2.06], ["Al", 4.2, -16.17, 14.48], ["Al", 6.12, -16.13, 16.67], ["Al", 4.11, -14.15, 16.61], ["Al", 6.03, -16.1, 4.22], ["Al", 3.97, -14.09, 4.22], ["Al", 4.05, -16.05, 6.3], ["Al", 4.06, -16.04, 10.43], ["Al", -4.07, -12.15, 14.45], ["Al", -2.03, -12.13, 16.58], ["Al", -3.97, -10.13, 16.61], ["Al", -2.02, -12.1, 4.18], ["Al", -4.02, -10.11, 4.16], ["Al", -3.99, -12.14, 6.26], ["Al", -3.99, -12.09, 10.38], ["Al", -2.03, -14.19, 6.21], ["Al", -0.02, -14.1, 8.37], ["Al", -2.01, -12.11, 8.32], ["Al", 0.02, -14.11, 12.5], ["Al", -1.95, -12.14, 12.51], ["Al", -2.03, -14.14, 14.55], ["Al", -2.04, -14.12, 2.08], ["Al", 2.01, -12.08, 0.03], ["Al", -0.04, -10.0, 0.02], ["Al", 1.99, -12.13, 4.2], ["Al", -0.01, -10.12, 4.17], ["Al", -0.06, -12.11, 6.27], ["Al", 0.07, -12.07, 10.42], ["Al", 2.06, -14.05, 10.5], ["Al", 4.03, -14.06, 8.39], ["Al", 2.03, -12.09, 8.4], ["Al", 4.1, -14.09, 12.48], ["Al", 2.06, -12.1, 12.5], ["Al", 2.14, -14.16, 14.55], ["Al", 2.04, -14.1, 2.09], ["Al", 6.18, -12.08, 16.6], ["Al", 4.05, -10.04, 0.04], ["Al", 6.02, -12.08, 4.26], ["Al", 3.99, -10.07, 4.23], ["Al", 4.0, -12.08, 6.36], ["Al", 4.08, -12.11, 10.4], ["Al", 6.09, -14.05, 10.45], ["Al", 5.98, -14.02, 6.28], ["Al", 8.01, -14.07, 8.41], ["Al", 6.04, -12.06, 8.36], ["Al", -3.96, -6.07, 12.45], ["Al", 6.11, -12.06, 12.5], ["Al", 6.13, -14.07, 14.55], ["Al", 6.06, -14.13, 2.14], ["Al", 8.16, -12.09, 14.52], ["Al", -1.94, -4.04, 16.57], ["Al", 8.15, -10.1, 16.65], ["Al", -1.99, -4.05, 4.17], ["Al", 8.08, -10.09, 4.2], ["Al", 8.02, -12.06, 6.34], ["Al", 8.1, -12.02, 10.47], ["Al", -3.95, -10.06, 8.36], ["Al", 6.05, -16.01, 8.37], ["Al", -3.97, -10.08, 12.44], ["Al", 6.11, -16.14, 12.44], ["Al", -5.95, -10.12, 14.52], ["Al", -6.02, -10.08, 2.07], ["Al", -3.99, -8.08, 2.13], ["Al", -2.04, -8.06, 0.03], ["Al", -3.94, -6.06, 16.59], ["Al", -2.01, -8.05, 4.15], ["Al", -3.99, -6.02, 4.2], ["Al", -4.07, -7.99, 6.27], ["Al", -3.99, -8.05, 10.37], ["Al", -1.92, -10.13, 10.52], ["Al", 0.02, -10.11, 8.37], ["Al", -1.98, -8.14, 8.39], ["Al", 0.05, -10.07, 12.52], ["Al", -1.99, -8.06, 12.49], ["Al", -1.98, -10.1, 14.57], ["Al", -2.01, -10.07, 2.05], ["Al", -0.08, -8.03, 2.1], ["Al", -0.03, -7.99, 14.58], ["Al", 1.94, -8.03, 0.03], ["Al", 0.05, -6.05, 16.62], ["Al", 1.99, -8.04, 4.18], ["Al", -0.01, -6.0, 4.17], ["Al", 0.03, -8.14, 6.26], ["Al", 0.07, -8.15, 10.44], ["Al", 2.08, -10.12, 10.45], ["Al", 2.02, -10.15, 6.27], ["Al", 4.03, -10.09, 8.36], ["Al", 2.03, -8.16, 8.39], ["Al", 4.07, -10.08, 12.46], ["Al", 2.08, -8.04, 12.51], ["Al", 1.99, -10.0, 14.59], ["Al", 1.94, -10.04, 2.11], ["Al", 6.15, -8.06, 0.04], ["Al", 4.07, -6.01, 16.59], ["Al", 6.05, -8.04, 4.19], ["Al", 3.96, -6.06, 4.22], ["Al", 4.02, -8.07, 6.3], ["Al", 4.06, -8.07, 10.41], ["Al", 6.02, -10.08, 10.42], ["Al", 6.01, -10.06, 6.28], ["Al", 8.05, -10.05, 8.42], ["Al", 6.03, -8.06, 8.34], ["Al", 8.15, -10.04, 12.53], ["Al", 6.11, -8.05, 12.49], ["Al", 6.21, -10.09, 14.58], ["Al", 6.12, -10.02, 2.13], ["Al", 8.15, -8.08, 2.12], ["Al", 8.2, -8.07, 14.58], ["Al", 10.08, -8.07, 0.06], ["Al", 8.12, -6.12, 16.66], ["Al", 10.08, -8.03, 4.18], ["Al", 8.12, -6.02, 4.18], ["Al", 7.99, -8.05, 6.25], ["Al", 8.08, -8.1, 10.45], ["Al", 10.1, -10.03, 10.53], ["Al", 0.02, -2.02, 8.34], ["Al", 10.06, -8.14, 8.4], ["Al", 0.03, -1.99, 12.45], ["Al", 10.14, -8.01, 12.51], ["Al", 10.16, -10.13, 14.58], ["Al", 10.06, -10.06, 2.09], ["Al", 0.03, -6.05, 8.37], ["Al", -2.0, -3.94, 8.38], ["Al", 0.05, -6.09, 12.5], ["Al", -1.94, -4.06, 12.48], ["Al", -1.99, -6.04, 14.56], ["Al", -2.01, -6.04, 2.04], ["Al", 0.07, -4.08, 14.49], ["Al", 2.08, -4.05, 16.57], ["Al", 0.06, -2.04, 16.59], ["Al", 2.01, -4.09, 4.22], ["Al", 0.01, -2.05, 4.19], ["Al", 0.03, -3.98, 6.29], ["Al", 0.02, -3.97, 10.43], ["Al", 4.09, -6.08, 8.34], ["Al", 2.03, -3.97, 8.35], ["Al", 4.06, -6.06, 12.5], ["Al", 2.02, -4.06, 12.47], ["Al", 2.1, -6.04, 14.6], ["Al", 1.97, -6.08, 2.07], ["Al", 4.04, -4.04, 14.45], ["Al", 6.01, -4.05, 16.58], ["Al", -4.0, -14.15, 16.56], ["Al", 6.03, -4.09, 4.21], ["Al", -4.04, -14.13, 4.21], ["Al", 4.02, -4.1, 6.35], ["Al", 4.06, -4.03, 10.41], ["Al", 6.1, -6.07, 10.45], ["Al", 6.01, -6.06, 6.25], ["Al", 7.99, -6.05, 8.35], ["Al", 6.04, -4.07, 8.35], ["Al", 8.14, -6.04, 12.53], ["Al", -1.94, -16.12, 12.49], ["Al", 6.1, -6.04, 14.58], ["Al", 6.08, -6.09, 2.08], ["Al", 4.0, -20.1, 2.17], ["Al", -5.98, -12.14, 16.62], ["Al", 4.09, -18.16, 16.67], ["Al", -6.03, -12.06, 4.16], ["Al", 4.02, -18.07, 4.19], ["Al", 0.07, -0.06, 6.22], ["Al", 0.02, -0.05, 10.37], ["Al", 2.03, -2.0, 10.41], ["Al", 2.07, -2.06, 6.26], ["Al", -4.01, -14.12, 8.33], ["Al", -6.0, -12.18, 8.3], ["Al", -4.02, -14.11, 12.43], ["Al", -6.03, -12.08, 12.4], ["Al", 2.03, -2.09, 14.52], ["Al", 1.99, -1.99, 2.1], ["Zr", -0.03, -16.07, 2.0], ["Zr", 0.1, -16.1, 14.67], ["Zr", 2.07, -18.11, 10.29], ["Zr", 2.06, -18.16, 6.36], ["Zr", 4.03, -16.08, 2.02], ["Zr", -4.01, -12.14, 2.03], ["Zr", -1.98, -14.08, 10.39], ["Zr", -0.01, -12.16, 2.0], ["Zr", 0.08, -12.12, 14.65], ["Zr", 1.96, -14.12, 6.36], ["Zr", 4.05, -12.04, 2.06], ["Zr", 4.04, -12.05, 14.65], ["Zr", 8.01, -12.13, 2.1], ["Zr", -6.01, -10.08, 10.25], ["Zr", -6.03, -10.07, 6.32], ["Zr", -4.0, -8.1, 14.58], ["Zr", -2.06, -10.02, 6.29], ["Zr", 4.03, -8.07, 2.06], ["Zr", 4.13, -8.13, 14.64], ["Zr", 10.04, -10.04, 6.31], ["Zr", -1.92, -6.06, 10.33], ["Zr", -1.96, -6.07, 6.37], ["Zr", 0.03, -3.98, 2.02], ["Zr", 2.01, -6.03, 10.35], ["Zr", 1.93, -6.1, 6.39], ["Zr", 4.02, -4.05, 2.09], ["Zr", -7.96, -12.08, 14.56]]}, "run_times": ["relaxations with the learned potential PET-MAD, and not DFT, 4 runs (208 atoms): 41 to 52 s each on 4 vCPUs (AMD EPYC).", "PBEsol relaxation, in VASP, 4 runs (208 atoms): 794 to 1,763 s each on 32 vCPUs (AMD EPYC, Intel Xeon).", "r²SCAN single point with optical matrix elements, in VASP, 6 runs (208 atoms): 1,517 to 2,820 s each on 32 vCPUs (AMD EPYC, Intel Xeon).", "PBEsol single point with optical matrix elements, in VASP, 6 runs (208 atoms): 833 to 1,536 s each on 32 vCPUs (AMD EPYC, Intel Xeon).", "LDA single point with optical matrix elements, in VASP, 6 runs (208 atoms): 708 to 1,327 s each on 32 vCPUs (AMD EPYC, Intel Xeon)."]}